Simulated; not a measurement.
{"molecule": "Nb(NtBu)Br2", "what": "The cross section and rate for the ionisation of dibromo(tert-butylimido)niobium by electrons, with its polarisability, in the gas", "formula": "C4H9Br2NNb", "ligands": {"NtBu": "tert-butylimido"}, "about": "Each species is calculated as one molecule in vacuum, in its lowest form found. Molecules are chosen to fill series, and some have never been made.", "series": ["The ions of M(NtBu)Br2, in the gas", "The ions of Nb(NtBu)X2, in the gas", "The ions of Nb(NtBu)Brₙ, in the gas"], "method": {"structure": "The lowest form found of the neutral, a doublet, from starts that the learned potential OrbMol-v2 proposed. It was relaxed in ωB97X-D3(BJ), in PySCF.", "cross_section": "The binary-encounter-Bethe (BEB) model of Kim and Rudd (Phys. Rev. A 50, 3954), a formula with no fitted constant, on the binding and kinetic energies of Hartree–Fock orbitals from PySCF 2.15.1. Those are in def2-TZVP. The level with the largest share (93%) of the orbital that ωB97X-D3(BJ)'s ion lacks is moved to ωB97M-V's vertical ionisation energy, as is any that lies above that, and the others keep Hartree–Fock's energies, which are often too deep. The rates depend strongly on those levels, so they're rougher than the peak. It's the total over all the ions that a collision gives, but leaves out excitation followed by autoionisation. Orbitals of like energies are listed together. Atoms beyond Ne have that basis uncontracted, and SBKJC core potentials, after Huo and Kim (Chem. Phys. Lett. 319, 576). Ionisation from those cores is left out.", "on_G₀W₀'s_levels": "The same sum, on ωB97X-D3(BJ)'s orbitals in that basis, with their binding energies from PySCF's G₀W₀ (density-fitted, by analytic continuation), and with no level moved. Each estimates a band of the photoelectron spectrum, without spin–orbit coupling, though beyond about 20 eV a real band often breaks up into satellites. Levels that DFT puts deeper than 40 eV only keep DFT's energies, and are marked so. A level's make-up is Löwdin's, in the free atoms' orbitals. Each spin has levels of its own, which only roughly stand for the ion's multiplets.", "dipole_and_polarisability": "ωB97M-V without its VV10 term, in PySCF, with all electrons in x2c-TZVPPall and diffuse functions. The polarisability is the electronic part alone, from the dipole in small static fields."}, "checks_against_measurements": ["On 1 measured peak cross section of a transition metal's compound, BEB on Hartree–Fock's levels is off by 0.30 Å² (2.0%), but that is too few to judge. BEB on G₀W₀'s levels is off by 9.7%.", "The rates, and the cross sections away from the peak, aren't checked.", "On 23 measured first photoelectron bands of transition metals' compounds (mostly closed shells), G₀W₀ is off by a mean of 0.25 eV (2.6%) and at most 0.7 eV, which passes the limit of 5% that was set beforehand. Their deeper levels aren't checked.", "On 16 measured polarisabilities (of hydrides, halides, three metallocenes and OsO4), ωB97M-V is off by a mean of 0.31 Å³ (3.6%), which passes the limit of 6% that was set beforehand, as do its trends. It had no case like this one, so this counts as unchecked."], "vertical_ionisation_energy_eV": {"ωB97M-V": 7.96, "PBE0-D3(BJ)": 7.85, "r²SCAN-D4": 7.78, "B2GP-PLYP-D3(BJ)": 7.71}, "Hartree–Fock_orbitals_[binding_eV,kinetic_eV,electrons]": [[10.1, 34.6, 2, "moved to the ionisation energy"], [10.7, 34.0, 1], [10.9, 28.5, 1], [11.5, 18.7, 6], [11.7, 22.9, 2], [12.1, 41.6, 1], [12.8, 27.9, 2], [13.2, 20.3, 1], [13.5, 25.1, 1], [13.6, 32.5, 2], [13.9, 33.3, 2], [14.2, 39.3, 2], [14.3, 28.5, 2], [15.3, 27.2, 4], [16.9, 27.5, 4], [17.3, 33.3, 2], [20.3, 42.7, 2], [25.8, 34.8, 4], [26.4, 47.6, 1], [27.4, 14.4, 3], [27.5, 37.9, 1], [27.8, 23.3, 1], [31.6, 41.0, 1], [32.4, 45.8, 1], [45.4, 46.7, 1], [46.9, 44.8, 2], [48.8, 44.9, 3], [76.0, 31.0, 1], [77.7, 30.7, 1], [306.0, 435.9, 8], [423.9, 601.9, 2]], "BEB_cross_section_Å²": {"8 eV": 0.00807, "10 eV": 0.45, "12 eV": 1.2, "15 eV": 4.11, "20 eV": 9.81, "30 eV": 17.4, "50 eV": 23.2, "70 eV": 24.3, "100 eV": 23.4, "200 eV": 18.2, "500 eV": 10.6, "1000 eV": 6.37}, "its_peak": {"eV": 70, "Å²": 24.3}, "BEB_rate_coefficient_for_Maxwellian_electrons_m³_per_s": {"kT = 2 eV": {"value": 8.1e-16, "with_the_methods'_highest_and_lowest_ionisation_energies": [8.1e-16, 8.9e-16]}, "kT = 3 eV": {"value": 5.9e-15, "with_the_methods'_highest_and_lowest_ionisation_energies": [5.9e-15, 6.2e-15]}, "kT = 5 eV": {"value": 3.6e-14, "with_the_methods'_highest_and_lowest_ionisation_energies": [3.6e-14, 3.7e-14]}, "kT = 10 eV": {"value": 1.8e-13, "with_the_methods'_highest_and_lowest_ionisation_energies": [1.8e-13, 1.8e-13]}}, "on_G₀W₀'s_levels": {"G₀W₀_levels_[binding_eV,kinetic_eV,electrons,make-up]": [[8.2, 36.7, 1, "71% Nb 4d"], [9.7, 34.9, 2, "44% Br 4p, 38% N 2p"], [10.3, 36.1, 1, "37% N 2p, 28% Br 4p"], [10.4, 34.4, 1, "34% Br 4p, 33% N 2p"], [10.9, 20.3, 4, "89% Br 4p"], [10.9, 24.0, 2, "69% Br 4p"], [11.1, 18.6, 2, "84% Br 4p"], [11.9, 28.7, 2, "42% Br 4p, 32% C 2p"], [12.4, 22.9, 2, "70% Br 4p"], [12.6, 32.3, 4, "45% C 2p, 24% H 1s"], [12.9, 40.2, 2, "41% C 2p, 22% H 1s"], [13.5, 29.2, 2, "57% C 2p, 41% H 1s"], [14.3, 27.6, 4, "56% C 2p, 32% H 1s"], [15.6, 28.0, 4, "64% C 2p, 23% H 1s"], [15.8, 34.5, 2, "48% C 2p"], [18.0, 43.5, 2, "28% C 2p, 21% H 1s"], [22.7, 35.6, 4, "47% C 2s, 32% H 1s"], [23.1, 48.4, 2, "31% N 2s, 24% C 2s"], [23.4, 14.4, 4, "91% Br 4s"], [27.0, 43.3, 2, "46% C 2s, 23% N 2s"], [42.0, 45.6, 2, "98% Nb 4p", "DFT's"], [43.0, 44.9, 4, "96% Nb 4p", "DFT's"], [67.8, 31.0, 2, "96% Nb 4s", "DFT's"], [280.0, 435.5, 8, "99% C 1s", "DFT's"], [392.5, 601.3, 2, "100% N 1s", "DFT's"]], "BEB_cross_section_Å²": {"10 eV": 0.222, "12 eV": 1.47, "15 eV": 5.21, "20 eV": 11.7, "30 eV": 20.1, "50 eV": 26.3, "70 eV": 27.2, "100 eV": 26.0, "200 eV": 20.1, "500 eV": 11.6, "1000 eV": 6.95}, "its_peak": {"eV": 68, "Å²": 27.2}, "BEB_rate_coefficient_for_Maxwellian_electrons_m³_per_s": {"kT = 2 eV": 8.7e-16, "kT = 3 eV": 6.8e-15, "kT = 5 eV": 4.2e-14, "kT = 10 eV": 2.1e-13}, "agreement": "Its first level, at 8.18 eV, is 3% above ωB97M-V's vertical ionisation energy without its spin–orbit shift. Its peak is 12% above that on Hartree–Fock's levels, and its rate at kT = 3 eV is 16% above theirs."}, "in_ωB97M-V": {"dipole_moment_D": 2.56, "mean_polarisability_Å³": 22.0}, "atoms_in_ωB97X-D3(BJ)_Å": "Nb 0.000 0.000 0.000; C 0.530 3.824 -0.552; C -0.739 2.987 -0.758; C -1.863 3.463 0.171; C -1.185 3.028 -2.225; N -0.420 1.612 -0.422; H 0.334 4.879 -0.800; H 0.864 3.767 0.495; H 1.343 3.458 -1.198; H -2.761 2.841 0.039; H -2.126 4.509 -0.051; H -1.547 3.395 1.223; H -0.384 2.654 -2.881; H -2.078 2.403 -2.375; H -1.428 4.060 -2.521; Br -0.624 -0.552 2.311; Br 1.335 -1.108 -1.741", "run_times": ["ωB97X-D3(BJ) relaxations of a neutral species, with its vibrations, and its single points in four functionals and with spin–orbit coupling, and its ions at that structure, its Hartree–Fock orbitals and its dipole in small fields, in PySCF (17 atoms): 3,077 s on 8 vCPUs (AMD EPYC).", "ωB97X-D3(BJ) single points of a neutral and its cation, with the neutral's Hartree–Fock orbitals and G0W0 levels, in PySCF (17 atoms): 533 s on 8 vCPUs (AMD EPYC)."]}